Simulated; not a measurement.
{"formula": "Mo13Cr3", "space_group": "Amm2", "property": "Bader charges", "method": {"name": "r²SCAN, with Bader's analysis of the density", "program": "our DFT code", "known_error": "In our tests on over 100 crystals, our DFT code's and VASP's mean charges of an element differed by 0.01 e in the median, and by about 0.3 e at most, in perchlorates, where our DFT code's match a calculation with all the electrons."}, "notes": ["Sites are numbered by element in the order of the structure's list, and are given only where an element's atoms differ by 0.05 e or more.", "A Bader charge is not an oxidation state: in a salt it's usually smaller, and in an alloy it also counts how the atoms share the space.", "Our own script averages the atoms' charges, and gives any maximum of the density on a bond between two like atoms of a non-metal or metalloid to those atoms.", "Electrons between the atoms, as in an electride, count as an atom's unless the density has a maximum there.", "The remaining notes are on the crystal's structure and ground state.", "r²SCAN puts the magnetic metals Cr, Fe and Co too low in energy beside many of their compounds, so one that has been made can seem unstable, most of all where that element is among its competing phases.", "r²SCAN can give a metal moments that are too large, or that the real one lacks, and can choose the wrong order."], "structure": {"cell": {"a": 6.235, "b": 8.806, "c": 8.809}, "sites": [["Mo", "2a", 0, 0, -0.0013], ["Mo", "2a", 0, 0, 0.4971], ["Mo", "2b", 0.5, 0, 0], ["Mo", "4c", 0.2503, 0, 0.7483], ["Mo", "4d", 0, 0.2477, 0.2478], ["Mo", "4e", 0.5, 0.2486, 0.2485], ["Mo", "8f", 0.2501, 0.2496, 0.4984], ["Cr", "2b", 0.5, 0, 0.495], ["Cr", "4c", 0.2507, 0, 0.2485]], "relaxed_in": "r²SCAN", "starting_structure": "a calculated one from the Alexandria database"}, "values": {"mean_charges_e": {"Mo": -0.06, "Cr": 0.27}, "charges_of_unlike_sites_e": {"Mo1": -0.04, "Mo2": -0.1, "Mo3": -0.05, "Mo4": -0.01, "Mo5": -0.05, "Mo6": -0.1, "Mo7": -0.07}, "mean_basin_volumes_Å3": {"Mo": 15.8, "Cr": 12.2}}, "ground_state": {"method": "r²SCAN", "program": "our DFT code", "energy_above_hull_meV_per_atom": 88, "magnetic_order": "ferrimagnetic"}, "run_times": {"this_property": ["Our DFT code, r²SCAN single point with Bader charges (16 atoms, 360 k-points, spin-polarised): 2.7 min on 16 vCPUs (Intel Xeon)."]}}